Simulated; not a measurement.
{"formula": "Mn(SO4)2", "space_group": "P-1", "property": "refractive index and optical absorption", "method": {"name": "r²SCAN+U+rVV10 by independent particles, moved to HSE06's gap, without excitons, local fields, phonons or spin–orbit coupling", "program": "dft", "known_error": "We have no test on magnets, and in our tests on 54 other crystals with direct gaps over 1.2 eV, it missed the refractive index measured below the gap by 3% on average."}, "notes": ["Those differ slightly, which adds to the error of any difference between the runs, and can by itself fail a check.", "In a magnet one shift for all transitions is crude, and those within an ion's own shell, which colour many such crystals, are missing. Local fields would lower the index and the absorption most for light polarised perpendicular to its layers. In our tests on four layered semiconductors, that index less the one within the layers was 0.2 to 0.6 too high, so a large birefringence may be half the real one, and a small one many times too small or of the wrong sign.", "The onsets share the error of HSE06's gap. In our tests on 44 magnetic insulators of 3d metals, HSE06 missed the measured gap, mostly an edge of absorption, by 0.7 eV on average, and was usually too wide.", "The remaining notes are on the crystal's structure and ground state.", "In our tests on oxides, the gap in r²SCAN with a U missed measured ones by 0.5 eV on average, and was about as often too wide as too narrow.", "r²SCAN+U+rVV10 can choose the wrong magnetic order, or give one to a crystal that really has none."], "caution": "The crystal's structure or ground state is in some doubt; see the notes after the results.", "structure": {"cell": {"a": 4.595, "b": 4.764, "c": 6.584, "alpha": 88.56, "beta": 83.46, "gamma": 63.99}, "sites": [["Mn", "1a", 0, 0, 0], ["S", "2i", 0.3954, 0.3433, 0.7666], ["O", "2i", 0.2334, 0.2355, 0.9416], ["O", "2i", 0.2417, 0.8437, 0.2307], ["O", "2i", 0.3032, 0.3214, 0.5722], ["O", "2i", 0.3252, 0.6722, 0.829]], "relaxed_in": "r²SCAN+U+rVV10 (U = 1.7 eV on Mn)", "starting_structure": "a calculated one from the Alexandria database"}, "values": {"refractive_index_at_long_wavelengths": 2.09, "electronic_permittivity": 4.38, "refractive_index_at_589_nm": 2.3, "refractive_index_at_589_nm_by_polarisation": {"at 45° from c": 2.1, "at 18° from b": 2.24, "at 48° from a": 2.57}, "birefringence_at_long_wavelengths": 0.266, "birefringence_at_589_nm": 0.476, "abbe_number": null, "onset_of_direct_absorption_at_1_per_μm_eV": 2.72, "onset_above_band_gap_eV": 0.13, "onset_of_direct_absorption_at_10_per_μm_eV": 2.78, "direct_absorption_at_589_nm_per_μm": 0, "efficiency_of_an_ideal_solar_cell_0.5_μm_thick_by_direct_absorption_percent": 7.9}, "ground_state": {"method": "r²SCAN+U+rVV10", "program": "dft", "energy_above_hull_meV_per_atom": 24, "magnetic_order": "antiferromagnetic", "kind_of_order_is_decided_in_this_method": false}, "notes_on_the_results": {"notes": ["Every transition is moved up by 1.01 eV, which makes the least direct gap 2.72 eV, as in HSE06. The band gap in HSE06 is 2.59 eV, and without phonons nothing is absorbed between the two.", "The transition across r²SCAN+U+rVV10's least direct gap is weak: its Kane energy 2|p|²/m is 0.21 eV, as a mean over polarisations. No transition at that point up to 3.0 eV higher has a mean Kane energy of 1 eV. But absorption is strong just above that gap, so the transition across the least direct gap doesn't describe the edge.", "Some polarisation reaches 1 per μm at 2.72 eV, and at 2.94 eV all of them do, a spread of 0.22 eV. The first polarisation lies at 47° from c and the last at 47° from c, 86° apart.", "Up to 10 eV, the mean ε₂, smoothed by 0.1 eV, has peaks of 5.5 at 3.3 eV, 4.6 at 4.8 eV and 1.7 at 6.9 eV.", "The mean index rises by 0.3073 from 656 to 486 nm, for an Abbe number of 4.2, which doesn't count, since the crystal absorbs at or near those wavelengths.", "The mean indices, the absorption, its onsets and the efficiency are from n and k averaged over the three principal polarisations, whose permittivities are the eigenvalues of the complex tensor. The electronic permittivity is the mean of those eigenvalues in the static limit, and so needn't be the mean index squared.", "Sunlight (AM1.5G) offers 5.1 mA/cm² above the band gap of 2.59 eV, of which a film 500 nm thick on a mirror, with no reflection at its front, absorbs 3.8 by direct transitions. With only the radiative loss of a perfect absorber with that gap, a film's efficiency would be 7.9%.", "The remaining notes are on the crystal's structure and ground state.", "The crystal's relaxation began in space group P-3m1 with 11 atoms in the primitive cell, and didn't keep that symmetry.", "The magnetic order is undecided, since the lowest states are too close to rank with confidence.", "The gap depends on the order: in r²SCAN+U+rVV10, though on other k-points, another state, with a net moment of 3.0 μB per formula unit, has a gap that is about 0.1 eV narrower."]}, "run_times": {"this_property": ["HSE06 single point with band energies (22 atoms, 50 k-points, bands at 10 k-points, spin-polarised): 2.0 min on 16 vCPUs (Intel Xeon).", "PBEsol+U single point (22 atoms, 12 k-points, spin-polarised): 10 s on 4 vCPUs (Intel Xeon).", "PBEsol+U single point (22 atoms, 12 k-points, spin-polarised): 6 s on 16 vCPUs (Intel Xeon).", "HSE06 single point with band energies, 2 runs (22 atoms, 50 k-points, bands at 10 k-points, spin-polarised): 15 to 17 min each on 16 vCPUs (Intel Xeon).", "PBEsol+U search for the lowest filling of the orbitals (22 atoms, 12 k-points, spin-polarised, light settings): 10 s on 4 vCPUs (Intel Xeon).", "r²SCAN+U+rVV10 single point with independent-particle optics, 2 runs (22 atoms, 192 k-points, spin-polarised): 70 s (1 k-point for the optics, 41 empty bands) and 21 min (69 empty bands, k·p interpolation between the k-points) on 16 vCPUs (Intel Xeon).", "Together these used 15 vCPU-hours."]}}